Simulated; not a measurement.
{"formula": "KLi4Ag3Cl12", "space_group": "Im-3", "property": "magnetic ground state among collinear orders", "method": {"name": "r²SCAN", "program": "dft", "known_error": "On oxides and halides that come out as metals without a U in our tests, it told rightly whether a magnet has a net moment or is an antiferromagnet in 25 of 44, and gave moments to 32 of 38 that have no magnetic order. Its competing phases and elements may have used any of our builds. Put on one zero, their energies agreed within 0.13 meV per atom in nine of ten, but about one magnetic run in fifty ended in another state."}, "notes": ["The moments are spins alone, and a site's is that within a sphere whose radius is about 0.4 of its atom's shortest bond.", "The polarisation is averaged over about 0.1 eV.", "Without a U, r²SCAN can turn an insulating oxide or halide with moments into a metal.", "r²SCAN can give a metal moments that are too large, or that the real one lacks, and can choose the wrong order."], "caution": "Some of these results are doubtful; see the notes after them.", "values": {"magnetic_order": "ferromagnetic", "kind_of_order_is_decided_in_this_method": false, "net_moment_μB_per_formula_unit": 2.0, "magnetisation_T": 0.055, "site_moments_μB": {"Ag": 0.25, "Cl": 0.09}, "spin_polarisation_at_fermi_level_percent": 100, "whole_band_gap_of_the_insulating_spin_eV": 1.36, "list_of_orders": [{"order": "parallel spins", "energy_meV_per_magnetic_atom": 0}, {"order": "spins opposed in 2/3 of the Ag–Ag pairs at 4.74 Å", "energy_meV_per_magnetic_atom": 1.2}, {"order": "spins opposed in all of the Ag–Ag pairs at 4.74 Å", "energy_meV_per_magnetic_atom": 1.8}, {"order": "spins opposed in 1/3 of the Ag–Ag pairs at 4.74 Å", "energy_meV_per_magnetic_atom": 1.9}]}, "structure": {"cell": {"a": 9.486}, "sites": [["K", "2a", 0, 0, 0], ["Li", "8c", 0.25, 0.25, 0.25], ["Ag", "6b", 0, 0.5, 0.5], ["Cl", "24g", 0, 0.175, 0.3149]], "relaxed_in": "r²SCAN", "starting_structure": "a calculated one from the Alexandria database"}, "ground_state": {"method": "r²SCAN", "program": "dft", "energy_above_hull_meV_per_atom": 20}, "notes_on_the_results": {"notes": ["By their coarse meshes of k-points, the list's energies can be several meV off.", "The magnetic order is undecided, since the lowest states are too close to rank with confidence. One of them has a net moment of 0.7 μB per formula unit, and the values are for another.", "This is the lowest state found from five collinear starts. The list's distances and energies, per Ag, are from rougher runs with fewer k-points, on the structure relaxed from parallel spins. With the full k-points, and relaxed only where that promised a gain, the best other state lies 1.2 meV per Ag higher. The list leaves out the state without moments, which lies at +78.", "The ground state's Fermi level lies less than 0.1 eV above a gap of about 0.8 eV, with 2 electrons between them for every 20 atoms, and less than 0.1 eV below a gap of about 0.4 eV, with 1 hole between them for every 20 atoms. It is a half-metal, with its gap in the minority spin."]}}